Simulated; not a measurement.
{"formula": "BiInO3", "space_group": "R3c", "property": "refractive index and optical absorption", "method": {"name": "r²SCAN by independent particles, moved to HSE06's gap, without excitons, local fields, phonons or spin–orbit coupling", "program": "dft", "known_error": "In our tests on 54 crystals with direct gaps over 1.2 eV, it missed the refractive index measured below the gap by 3% on average, while Abbe numbers were about a quarter too high, and absorption near the edge was often only half the measured."}, "notes": ["If p, d or f levels of Bi form a band edge, spin–orbit coupling mixes them, which can brighten a weak or forbidden transition, though not one that parity forbids.", "The onsets share the error of HSE06's gap. In our tests on 56 compounds of Tl, Pb or Bi, HSE06 without spin–orbit coupling missed the measured gap by 0.5 eV on average, and was usually too wide.", "Coordinates of k are in the reciprocal axes of the conventional cell.", "The remaining notes are on the crystal's structure and ground state.", "With spin–orbit coupling a gap in r²SCAN is usually too narrow, so it needn't be nearer the real one than the gap without."], "caution": "Some of these results are doubtful; see the notes after them.", "values": {"refractive_index_at_long_wavelengths": 2.25, "electronic_permittivity": 5.06, "refractive_index_at_589_nm": 2.34, "refractive_index_at_589_nm_by_polarisation": {"across c": 2.36, "along c": 2.29}, "birefringence_at_long_wavelengths": 0.051, "birefringence_at_589_nm": 0.066, "abbe_number": 20, "onset_of_direct_absorption_at_1_per_μm_eV": 4.43, "onset_above_band_gap_eV": 0.18, "onset_of_direct_absorption_at_10_per_μm_eV": 4.46, "direct_absorption_at_589_nm_per_μm": 0, "efficiency_of_an_ideal_solar_cell_0.5_μm_thick_by_direct_absorption_percent": 0.0}, "structure": {"cell": {"a": 5.862, "c": 14.612}, "sites": [["Bi", "6a", 0, 0, 0], ["In", "6a", 0, 0, 0.2165], ["O", "18b", 0.0931, 0.3679, 0.2753]], "relaxed_in": "r²SCAN", "starting_structure": "a calculated one from the Alexandria database"}, "ground_state": {"method": "r²SCAN", "program": "dft", "energy_above_hull_meV_per_atom": 31, "magnetic_order": "none"}, "notes_on_the_results": {"notes": ["Every transition is moved up by 0.71 eV, which makes the least direct gap 4.43 eV, as in HSE06. The band gap in HSE06 is 4.26 eV, and without phonons nothing is absorbed between the two.", "The transition across r²SCAN's least direct gap, at the zone-boundary point k = (0, 0.5, 1), is weak: its Kane energy 2|p|²/m is 0.34 eV, as a mean over polarisations (0.50 across c and 0.00 along c). The first transition at that point whose mean Kane energy is 1 eV or more lies 0.06 eV higher. But absorption is strong just above that gap, so the transition across the least direct gap doesn't describe the edge.", "Up to 11 eV, the mean ε₂, smoothed, has peaks of 7.5 at 4.8 eV, 9.1 at 5.9 eV and 7.0 at 7.2 eV.", "Spin–orbit coupling, which is left out, narrows the least direct gap by 0.44 eV, and may move the onsets by as much.", "The remaining notes are on the crystal's structure and ground state.", "Without spin–orbit coupling, a wide gap in r²SCAN of an oxide of Bi is typically within about 10% of the measured edge of absorption."]}, "run_times": {"this_property": ["HSE06 single point with band energies (10 atoms, 50 k-points, bands at 4 k-points): 18 s on 16 vCPUs (AMD EPYC).", "r²SCAN single point with independent-particle optics, 2 runs (10 atoms, 5×5×5 k-mesh): 9 s (1 k-point for the optics, 19 empty bands) and 5.1 min (32 empty bands) on 4 vCPUs (AMD EPYC).", "Together these used 26 vCPU-minutes."]}}